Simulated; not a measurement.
{"formula": "Pr2Be2GeO7", "space_group": "P-42_1m", "property": "phonon spectrum", "method": {"name": "harmonic phonons by finite displacements in r²SCAN", "program": "Our DFT code for the forces and phonopy 4.13 for the interpolation, with our own scripts for the force constants and sums", "known_error": "In our tests of r²SCAN on insulators without moments, the highest optical frequency at Γ, without any longitudinal shift, was typically 1.3% from the measured one (91 crystals) and the entropy at 298 K 1.2% (62), with nine in ten within about 6 and 4%, but one soft polar mode was 30% too low."}, "notes": ["The force constants are from frozen waves at 6 distinct wavevectors, on a superlattice that is at least 9 Å across.", "The LO–TO splitting is from Born charges and ε∞ found by perturbation theory in our DFT code with r²SCAN.", "The optical frequencies at Γ are without the shift of the longitudinal modes.", "On a superlattice under 10 Å across the displacements may be off by 5% or more, since it has few of the long waves on which they rest.", "The sums over the modes are given whether or not the crystal survives to each temperature, and leave out anharmonicity and thermal expansion.", "The sums also lack the part of the 4f electrons that are held in the core.", "An instability between the calculated wavevectors could be missed, as could a weak one to a uniform strain.", "The Debye temperature is that of a Debye spectrum with the same mean frequency, and can lie far from the usual one, which rests on the sound waves.", "The dispersion's lines are in the reciprocal axes of the conventional cell, and run from Γ up to the wave that doubles the primitive cell. A point with * is interpolated, which is least sure for the lowest branches, and can make a real mode imaginary. At ζ = 0 the longitudinal modes have their shift for that direction. On a superlattice under 10 Å across, a low mode with * can be off by half or more, as one was in our test of HfVGe.", "Our tests of these vibrations against measurement had no crystal with a partly filled 4f shell in the core.", "The remaining notes are on the crystal's structure and ground state.", "Pr is calculated as trivalent, with its 4f electrons held in the core, so their moment and levels are left out. Its PAW file is pslibrary's, regenerated with an added f projector that was set by agreement with VASP.", "Pr's filled 4f level can really lie above the anions' bands, and narrow the gap greatly.", "The gap in r²SCAN is usually too narrow, unless a real 4f level lies inside it."], "values": {"has_imaginary_modes": false, "highest_frequency_cm-1": 1010, "optical_frequencies_at_gamma_cm-1": [99, 99, 101, 117, 142, 142, 144, 157, 178, 178, 180, 196, 202, 202, 223, 237, 255, 257, 257, 280, 280, 286, 289, 289, 293, 303, 312, 316, 316, 331, 346, 346, 354, 383, 388, 388, 429, 433, 439, 439, 448, 457, 479, 489, 489, 537, 537, 541, 581, 610, 612, 617, 617, 721, 731, 735, 735, 743, 743, 743, 778, 810, 813, 816, 816, 889, 898, 949, 949], "highest_longitudinal_frequency_at_gamma_cm-1": 1005, "frequencies_at_zone_boundary_cm-1": {"X": [73, 73, 80, 80, 110, 110, 122, 122, 132, 132, 177, 177, 185, 185, 197, 197, 202, 202, 232, 232, 269, 269, 277, 277, 284, 284, 289, 289, 306, 306, 337, 337, 357, 357, 369, 369, 381, 381, 409, 409, 418, 418, 448, 448, 459, 459, 499, 499, 560, 560, 565, 565, 613, 613, 632, 632, 730, 730, 734, 734, 743, 743, 795, 795, 809, 809, 814, 814, 894, 894, 959, 959], "Z": [87, 87, 105, 106, 115, 117, 117, 145, 145, 150, 150, 159, 174, 182, 189, 191, 191, 202, 221, 221, 221, 231, 257, 257, 295, 295, 296, 303, 316, 322, 322, 331, 353, 360, 360, 362, 371, 389, 412, 413, 413, 448, 448, 475, 475, 477, 487, 502, 538, 538, 553, 569, 598, 598, 602, 620, 722, 722, 728, 733, 737, 741, 741, 784, 801, 805, 856, 856, 915, 935, 935, 1010], "M": [91, 91, 102, 102, 102, 102, 102, 102, 158, 158, 180, 180, 180, 180, 180, 180, 218, 218, 222, 222, 248, 248, 269, 269, 281, 281, 299, 299, 319, 319, 335, 335, 354, 354, 367, 367, 387, 387, 397, 397, 420, 420, 461, 461, 464, 464, 484, 484, 558, 558, 569, 569, 612, 612, 635, 635, 730, 730, 732, 732, 738, 738, 803, 803, 812, 812, 814, 814, 897, 897, 952, 952], "R": [96, 96, 111, 111, 115, 115, 130, 130, 134, 134, 170, 170, 174, 174, 189, 189, 199, 199, 226, 226, 240, 240, 265, 265, 277, 277, 287, 287, 316, 316, 332, 332, 342, 342, 366, 366, 399, 399, 411, 411, 423, 423, 448, 448, 488, 488, 489, 489, 541, 541, 569, 569, 593, 593, 615, 615, 719, 719, 728, 728, 735, 735, 780, 780, 803, 803, 850, 850, 935, 935, 959, 959], "A": [100, 100, 118, 118, 119, 119, 120, 120, 121, 121, 170, 170, 176, 176, 196, 196, 221, 221, 231, 231, 232, 232, 253, 253, 285, 285, 290, 290, 307, 307, 332, 332, 337, 337, 371, 371, 383, 383, 401, 401, 435, 435, 461, 461, 480, 480, 481, 481, 556, 556, 568, 568, 599, 599, 606, 606, 716, 716, 728, 728, 737, 737, 788, 788, 803, 803, 851, 851, 936, 936, 949, 949]}, "dispersion_cm-1": {"(ζ, 0, 0)": {"ζ = 0": [0, 0, 0, 99, 100, 101, 117, 142, 144, 144, 157, 178, 180, 186, 196, 202, 205, 223, 237, 255, 257, 273, 280, 281, 286, 289, 293, 303, 305, 312, 316, 318, 331, 346, 354, 382, 383, 388, 399, 429, 433, 439, 442, 448, 457, 479, 489, 491, 537, 541, 581, 584, 610, 612, 617, 648, 721, 731, 735, 741, 743, 743, 778, 795, 810, 813, 816, 819, 889, 898, 949, 970], "ζ = 1/4*": [40, 43, 73, 96, 101, 104, 114, 129, 131, 151, 169, 178, 180, 190, 192, 200, 202, 214, 233, 247, 264, 266, 278, 282, 285, 288, 292, 293, 304, 311, 315, 335, 340, 356, 367, 375, 384, 389, 394, 419, 425, 428, 442, 455, 462, 468, 490, 498, 544, 550, 577, 577, 611, 611, 622, 643, 725, 731, 733, 740, 741, 744, 785, 796, 810, 812, 815, 817, 890, 897, 952, 966], "ζ = 1/2": [73, 73, 80, 80, 110, 110, 122, 122, 132, 132, 177, 177, 185, 185, 197, 197, 202, 202, 232, 232, 269, 269, 277, 277, 284, 284, 289, 289, 306, 306, 337, 337, 357, 357, 369, 369, 381, 381, 409, 409, 418, 418, 448, 448, 459, 459, 499, 499, 560, 560, 565, 565, 613, 613, 632, 632, 730, 730, 734, 734, 743, 743, 795, 795, 809, 809, 814, 814, 894, 894, 959, 959]}, "(ζ, ζ, 0)": {"ζ = 0": [0, 0, 0, 99, 100, 101, 117, 142, 144, 144, 157, 178, 180, 186, 196, 202, 205, 223, 237, 255, 257, 273, 280, 281, 286, 289, 293, 303, 305, 312, 316, 318, 331, 346, 354, 382, 383, 388, 399, 429, 433, 439, 442, 448, 457, 479, 489, 491, 537, 541, 581, 584, 610, 612, 617, 648, 721, 731, 735, 741, 743, 743, 778, 795, 810, 813, 816, 819, 889, 898, 949, 970], "ζ = 1/4*": [55, 56, 99, 99, 103, 106, 108, 123, 123, 155, 172, 175, 184, 186, 186, 195, 211, 213, 230, 247, 253, 260, 277, 278, 278, 281, 288, 293, 316, 318, 325, 339, 343, 353, 367, 371, 386, 386, 405, 409, 422, 427, 446, 458, 459, 468, 482, 498, 548, 557, 570, 576, 611, 613, 625, 642, 727, 731, 735, 736, 739, 741, 786, 804, 809, 812, 813, 819, 892, 898, 951, 963], "ζ = 1/2": [91, 91, 102, 102, 102, 102, 102, 102, 158, 158, 180, 180, 180, 180, 180, 180, 218, 218, 222, 222, 248, 248, 269, 269, 281, 281, 299, 299, 319, 319, 335, 335, 354, 354, 367, 367, 387, 387, 397, 397, 420, 420, 461, 461, 464, 464, 484, 484, 558, 558, 569, 569, 612, 612, 635, 635, 730, 730, 732, 732, 738, 738, 803, 803, 812, 812, 814, 814, 897, 897, 952, 952]}, "(0, 0, ζ)": {"ζ = 0": [0, 0, 0, 99, 99, 101, 117, 142, 142, 144, 157, 178, 178, 180, 202, 202, 214, 227, 237, 255, 257, 257, 280, 280, 286, 289, 289, 293, 312, 316, 316, 331, 346, 346, 354, 364, 388, 388, 403, 429, 433, 439, 439, 448, 457, 484, 489, 489, 537, 537, 541, 581, 610, 613, 617, 617, 721, 731, 735, 735, 743, 743, 753, 801, 810, 813, 816, 816, 889, 949, 949, 1005], "ζ = 1/4*": [59, 59, 103, 106, 106, 107, 113, 129, 144, 144, 165, 167, 167, 186, 197, 197, 200, 212, 226, 241, 241, 245, 262, 262, 294, 294, 295, 298, 308, 320, 320, 332, 355, 355, 358, 366, 387, 402, 402, 404, 416, 443, 443, 467, 469, 482, 482, 499, 537, 537, 546, 576, 606, 608, 608, 616, 726, 728, 728, 729, 742, 742, 745, 793, 806, 809, 837, 837, 903, 943, 943, 1008], "ζ = 1/2": [87, 87, 105, 106, 115, 117, 117, 145, 145, 150, 150, 159, 174, 182, 189, 191, 191, 202, 221, 221, 221, 231, 257, 257, 295, 295, 296, 303, 316, 322, 322, 331, 353, 360, 360, 362, 371, 389, 412, 413, 413, 448, 448, 475, 475, 477, 487, 502, 538, 538, 553, 569, 598, 598, 602, 620, 722, 722, 728, 733, 737, 741, 741, 784, 801, 805, 856, 856, 915, 935, 935, 1010]}}, "density_of_states": {"bin_width_cm-1": 100, "percent_of_modes": [4, 19, 16, 14, 13, 7, 5, 11, 6, 5, 0]}, "mean_frequency_cm-1": 429, "mean_frequency_by_element_cm-1": {"Pr": 147, "Be": 655, "Ge": 308, "O": 463}, "debye_temperature_of_the_mean_frequency_K": 824, "widest_gap_cm-1": 67, "branch_groups": [{"branches": 48, "range_cm-1": [0, 502], "kinetic_energy_percent": {"O": 59, "Pr": 25, "Ge": 10}}, {"branches": 4, "range_cm-1": [537, 584], "kinetic_energy_percent": {"Be": 58, "O": 39}}, {"branches": 4, "range_cm-1": [591, 648], "kinetic_energy_percent": {"O": 67, "Be": 31}}, {"branches": 12, "range_cm-1": [715, 856], "kinetic_energy_percent": {"O": 66, "Be": 27}}, {"branches": 4, "range_cm-1": [889, 1010], "kinetic_energy_percent": {"Be": 64, "O": 35}}], "zero_point_energy_meV_per_atom": 79.8, "vibrational_free_energy_meV_per_atom": {"50 K": 80, "100 K": 79, "200 K": 71, "298 K": 58, "600 K": -18, "1000 K": -171}, "vibrational_entropy_J_per_K_mol_atoms": {"50 K": 0.8, "100 K": 3.7, "200 K": 10.4, "298 K": 16.5, "600 K": 30.6, "1000 K": 42.5}, "isochoric_heat_capacity_J_per_K_mol_atoms": {"50 K": 2.1, "100 K": 6.4, "200 K": 13.2, "298 K": 17.4, "600 K": 22.4, "1000 K": 23.9}, "isochoric_specific_heat_at_298_K_J_per_g_K": 0.431, "mean_on_site_force_constant_N_per_m": {"Pr": 227, "Be": 252, "Ge": 604, "O": 245}, "rms_displacement_along_one_axis_at_298_K_Å": {"Pr": 0.063, "Be": 0.073, "Ge": 0.057, "O": 0.075}, "rms_displacement_along_one_axis_at_0_K_Å": {"Pr": 0.031, "Be": 0.059, "Ge": 0.033, "O": 0.054}, "rms_displacement_by_axis_at_298_K_Å": {"Pr": {"c": 0.067, "perpendicular to c": 0.06}, "Be": {"c": 0.069, "perpendicular to c": 0.075}, "Ge": {"c": 0.059, "perpendicular to c": 0.055}, "O": {"c": 0.072, "perpendicular to c": 0.076}}}, "structure": {"cell": {"a": 7.627, "c": 4.925}, "sites": [["Pr", "4e", 0.1597, 0.6597, 0.4956], ["Be", "4e", 0.367, 0.867, 0.0392], ["Ge", "2a", 0, 0, 0], ["O", "2c", 0, 0.5, 0.8324], ["O", "4e", 0.3583, 0.8583, 0.7196], ["O", "8f", 0.0769, 0.1732, 0.7987]], "relaxed_in": "r²SCAN", "starting_structure": "a measured one from the Crystallography Open Database"}, "ground_state": {"method": "r²SCAN", "program": "our DFT code", "energy_above_hull_meV_per_atom": 0, "magnetic_order_without_4f_moments": "none"}, "notes_on_the_results": {"notes": ["The zone's boundary is listed only where a wave doubles the cell. The softest mode there has 69% of its kinetic energy on Pr, 17% on O and 12% on Ge, and moves the atoms mostly along c. Pr moves furthest."]}, "run_times": {"this_property": ["Our DFT code, r²SCAN single point (24 atoms, 64 k-points): 31 s on 4 vCPUs (AMD EPYC).", "Our DFT code, r²SCAN single point, 91 runs: from 11 s (24 atoms, 64 k-points) to 35 s (48 atoms, 32 k-points) on 16 vCPUs, summing to 36 min.", "Our DFT code, r²SCAN DFPT permittivity and Born charges with their ground state (24 atoms, 45 k-points, 96-point k-mesh for the field's response in a reduced basis): 88 s on 16 vCPUs (AMD EPYC).", "phonopy, phonon spectrum and thermal properties from given force constants (24 atoms): 6 s on 4 vCPUs (Intel Xeon).", "phonopy, phonon density of states from given force constants (24 atoms): 2 s on 4 vCPUs (Intel Xeon).", "phonopy, phonon dispersion from given force constants (24 atoms): 2 s on 4 vCPUs (Intel Xeon).", "Together these used 10 vCPU-hours."]}}